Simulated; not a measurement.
{"formula": "RbPaO2S", "space_group": "P4mm", "property": "band gap", "method": {"name": "HSE06, without phonons or spin–orbit coupling, but for the values that name the coupling", "program": "dft", "known_error": "In our three tests on gaps that end in an empty f level, HSE06 without spin–orbit coupling lay 0 to 1.1 eV above the measured optical gap."}, "notes": ["The change that spin–orbit coupling makes to the gap is from HSE06 made self-consistent with it.", "The remaining notes are on the crystal's structure and ground state.", "Few compounds of Pa have been made, so a missing competing phase is likelier than usual."], "structure": {"cell": {"a": 4.351, "c": 5.455}, "sites": [["Rb", "1a", 0, 0, 0], ["Pa", "1b", 0.5, 0.5, 0.4434], ["O", "2c", 0.5, 0, 0.4283], ["S", "1b", 0.5, 0.5, 0.9358]], "relaxed_in": "r²SCAN", "starting_structure": "a calculated one from the Alexandria database"}, "values": {"band_gap_eV": 3.43, "gap_type": "direct", "valence_top_at": "A", "conduction_bottom_at": "A", "least_direct_gap_eV": 3.43, "band_gap_with_spin_orbit_eV": 3.02, "gap_type_with_spin_orbit": "indirect", "least_direct_gap_with_spin_orbit_eV": 3.19}, "ground_state": {"method": "r²SCAN", "program": "dft", "energy_above_hull_meV_per_atom": 55, "band_gap_eV": 2.38, "band_gap_with_spin_orbit_eV": 1.96, "magnetic_order": "none"}, "run_times": {"this_property": ["HSE06 single point with band energies, 2 runs (5 atoms): 15 s (32 k-points, bands at 1 k-point) and 35 s (108 k-points, bands at 4 k-points) on 16 vCPUs (Intel Xeon).", "HSE06+SOC single point with band energies (5 atoms, 32 k-points, bands at 1 k-point): 52 s on 16 vCPUs (Intel Xeon).", "Together these used 27 vCPU-minutes."]}}